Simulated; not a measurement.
{"reaction": "SnMe3(acac) → SnMe3 + acac", "what": "Loss of acac from (acetylacetonato)trimethyltin as a radical, in the gas", "ligands": {"Me": "methyl", "acac": "acetylacetonato"}, "about": "Each species is calculated as one uncharged molecule in vacuum, in its lowest form found, whatever its form in a real solid, liquid or vapour. Molecules are chosen to fill series, and some have never been made.", "series": ["Loss of acac from MMe3(acac) as a radical, in the gas", "Loss of X from SnMe3X as a radical, in the gas"], "method": {"program": "The DFT code, in Gaussian basis sets, with all electrons and scalar relativity (X2C).", "structures": "Shapes, conformers and spins were searched with the learned potential OrbMol-v2. The lowest few of each spin were then relaxed in PBE0-D3(BJ), which also gave the harmonic vibrations. That used x2c-TZVPPall on C and H, and the energies' basis on other atoms.", "energies": "Single points on those structures, each with a search for lower electronic states, in x2c-TZVPPall (quadruple zeta from K on) with added diffuse functions, and with no counterpoise correction. Open shells are unrestricted, and so is a singlet where that lowers it. Each species has the spin that is lowest in ωB97M-V, which is the main method. ωB97M(2) is a double hybrid.", "CCSD(T)": "On restricted Hartree–Fock orbitals, in x2c-TZVPPall, plus MP2's change on going to x2c-QZVPPall with added diffuse functions. Hf to Hg instead have cc-pwCVTZ-PP and cc-pwCVQZ-PP, with core potentials. The valence is correlated, with any shells just under it, and the rest is frozen. It isn't extrapolated to a complete basis.", "thermal_terms": "An ideal gas at 1 bar, of rigid rotors with PBE0-D3(BJ)'s unscaled harmonic vibrations. The entropy of modes under about 100 cm⁻¹ is damped by Grimme's formula. Only one conformer counts, so entropies and free energies of floppy molecules are rough. All the methods share these terms, and the spin–orbit shift.", "charges_and_bond_orders": "Intrinsic charges and spin populations come from the DFT code's own form of intrinsic atomic orbitals, and bond orders are Wiberg–Mayer indices in similar orbitals.", "spin_orbit_coupling": "Its shift is that of self-consistent two-component PBE0, in a triple-zeta basis with spin–orbit core potentials on heavy atoms. A light degenerate radical has its first-order lowering instead, and a free F, Cl or Br atom has its hydride's shift plus that lowering (an atom's from the DFT code's built-in PBE atom)."}, "check_against_measurements": "This reaction counts as unchecked, as the check had too few cases like it. On 36 measured main-group bond enthalpies (nearly all to H, halogens or alkyls, and none of them to Ga or In), ωB97M-V is off by a mean of 10 kJ/mol (3.1%), and passes the marks that were set beforehand.", "check_of_the_search": "Of 139 random reactions that were searched again, with 2.5 times the effort and other random starts, 0 of 263 species and 2 of 32 saddles came out over 4 kJ/mol lower. The largest fall in a barrier was 41 kJ/mol (13%). The reaction enthalpies moved by a mean of 0.1 kJ/mol (0.04%). That leaves out 1 whose repeat hadn't ended.", "products_less_reactants": {"enthalpy_at_298_K_kJ_per_mol": {"ωB97M-V": 318.6, "PBE0-D3(BJ)": 306.3, "r²SCAN-D4": 308.2, "ωB97M(2)": 324.5, "CCSD(T)": 318.6}, "agreement": "The 5 values agree on its sign. They span 18 kJ/mol, or 6% of ωB97M-V's.", "its_parts_kJ_per_mol": {"ωB97M-V electronic energy": 330.5, "spin–orbit shift": -0.5, "PBE0-D3(BJ) zero-point energy": -12.4, "heating to 298 K": 1.1}, "PBE0-D3(BJ)_entropy_at_298_K_J_per_mol_K": 193, "ωB97M-V_Gibbs_energy_at_1_bar_kJ_per_mol": {"298 K": 261, "500 K": 221, "700 K": 181}, "D3(BJ)_dispersion's_part_of_PBE0's_value_kJ_per_mol": 16.6}, "the_broken_bond_in_PBE0-D3(BJ)": {"ligand": "acac", "binds": "by 2 of its 2 possible donor atoms", "distances_Å": {"Sn–O": [2.101, 2.387]}, "sum_of_those_bonds'_orders": 0.69, "ligand's_intrinsic_charge_e": -0.52, "ligand's_Bader_charge_e": -0.74, "electronic_energy_to_part_the_unrelaxed_fragments_kJ_per_mol": 389, "their_relaxation_afterwards_kJ_per_mol": {"the rest": -12, "the ligand": -60}}, "ceilings_on_the_rate": {"method": "A rough ceiling, as no path was searched: the equilibrium constant, times the rate at which the two products would rejoin if every collision of hard spheres 5 Å across did so, and at most kT/h. A barrier to rejoining, a change of spin or the need to line up makes the real rate lower, perhaps by powers of ten. It's the forward rate alone, in the high-pressure limit, so a small molecule at a reactor's pressure can be far slower, and a surface far faster. The rates aren't checked against measurements, and an error of 10 kJ/mol changes one 8-fold at 300 °C. The methods share their entropies, whose error can be tenfold too, and isn't in the spread.", "200 °C": {"log10_of_the_rate_per_s": {"ωB97M-V": -15.3, "PBE0-D3(BJ)": -13.9, "r²SCAN-D4": -14.1, "ωB97M(2)": -15.9, "CCSD(T)": -15.3}, "spread_across_methods_in_powers_of_ten": 2.0, "in_ωB97M-V": {"set_by": "the products' parting", "ΔH_kJ_per_mol": 317, "log10_of_the_prefactor_of_exp(−ΔH/RT)_per_s": 19.7}}, "300 °C": {"log10_of_the_rate_per_s": {"ωB97M-V": -9.2, "PBE0-D3(BJ)": -8.0, "r²SCAN-D4": -8.2, "ωB97M(2)": -9.7, "CCSD(T)": -9.2}, "spread_across_methods_in_powers_of_ten": 1.7, "in_ωB97M-V": {"set_by": "the products' parting", "ΔH_kJ_per_mol": 316, "log10_of_the_prefactor_of_exp(−ΔH/RT)_per_s": 19.6}}, "400 °C": {"log10_of_the_rate_per_s": {"ωB97M-V": -4.9, "PBE0-D3(BJ)": -3.9, "r²SCAN-D4": -4.1, "ωB97M(2)": -5.3, "CCSD(T)": -4.9}, "spread_across_methods_in_powers_of_ten": 1.4, "in_ωB97M-V": {"set_by": "the products' parting", "ΔH_kJ_per_mol": 315, "log10_of_the_prefactor_of_exp(−ΔH/RT)_per_s": 19.6}}}, "species": [{"species": "SnMe3(acac)", "name": "(acetylacetonato)trimethyltin", "formula": "C8H16O2Sn", "spin": "singlet", "starts_relaxed": {"by the learned potential": 24, "by DFT, until clearly higher": 1}, "in_PBE0-D3(BJ)": {"bonds_to_the_centre": [{"ligand": "Me", "count": 1, "distances_Å": {"Sn–C": 2.159}, "bond_order": 0.81, "relaxed_force_constant_N_per_m": 201, "ligand's_intrinsic_charge_e": -0.33}, {"ligand": "Me", "count": 2, "distances_Å": {"Sn–C": 2.137}, "bond_order": 0.86, "relaxed_force_constant_N_per_m": 214, "ligand's_intrinsic_charge_e": -0.28}, {"ligand": "acac", "count": 1, "binds": "by 2 of its 2 possible donor atoms", "distances_Å": {"Sn–O": [2.101, 2.387]}, "sum_of_those_bonds'_orders": 0.69, "ligand's_intrinsic_charge_e": -0.52}], "angles_degrees": {"C–Sn–C": [107, 123], "C–Sn–O": [80, 81, 87, 112, 115, 163], "O–Sn–O": [76]}, "centre's_charge_e": {"intrinsic": 1.41, "Bader": 1.89}, "dipole_moment_D": 1.68, "highest_filled_level_eV": -6.66, "orbital_gap_eV": 5.47, "zero_point_energy_kJ_per_mol": 578.3, "entropy_at_298_K_J_per_mol_K": 554, "strongest_harmonic_infrared_bands_[cm⁻¹,km/mol]": [[790, 101], [1298, 80], [1443, 147], [1573, 552], [1679, 538]], "atoms_Å": "Sn 0.000 0.000 0.000; C 1.171 0.859 -1.597; H 1.149 0.207 -2.471; H 2.207 0.986 -1.282; H 0.766 1.834 -1.875; C 0.379 1.177 1.743; H 0.683 2.186 1.466; H -0.510 1.212 2.370; H 1.185 0.707 2.307; C -1.956 -0.316 -0.786; H -2.685 -0.310 0.021; H -1.976 -1.294 -1.268; H -2.198 0.448 -1.525; C 2.935 -3.232 0.355; C 1.669 -2.532 0.737; O 1.272 -1.668 -0.125; C 1.033 -2.858 1.919; C -0.224 -2.340 2.308; C -0.853 -2.842 3.577; O -0.861 -1.490 1.654; H 3.240 -3.969 1.095; H 3.730 -2.495 0.224; H 2.793 -3.723 -0.610; H 1.496 -3.603 2.550; H -1.870 -3.175 3.364; H -0.290 -3.651 4.037; H -0.929 -2.011 4.283"}}, {"species": "SnMe3", "name": "trimethyltin", "formula": "C3H9Sn", "spin": "doublet", "⟨S²⟩_in_ωB97M-V": 0.752, "starts_relaxed": {"by the learned potential": 16, "by DFT, until clearly higher": 1}, "in_PBE0-D3(BJ)": {"bonds_to_the_centre": [{"ligand": "Me", "count": 3, "distances_Å": {"Sn–C": 2.164}, "bond_order": 0.91, "relaxed_force_constant_N_per_m": 194, "ligand's_intrinsic_charge_e": -0.28}], "angles_degrees": {"C–Sn–C": [108]}, "centre's_charge_e": {"intrinsic": 0.84, "Bader": 1.14}, "centre's_intrinsic_spin_population": 0.81, "dipole_moment_D": 0.38, "highest_filled_level_eV": -5.3, "orbital_gap_eV": 2.93, "zero_point_energy_kJ_per_mol": 280.2, "entropy_at_298_K_J_per_mol_K": 373, "strongest_harmonic_infrared_bands_[cm⁻¹,km/mol]": [[513, 70], [776, 134], [3052, 39], [3145, 23], [3166, 16]], "atoms_Å": "Sn 0.000 0.000 0.000; C 1.465 -0.328 1.559; H 2.473 -0.183 1.174; H 1.284 0.391 2.361; H 1.377 -1.337 1.961; C -1.965 -0.223 0.880; H -2.063 0.494 1.698; H -2.096 -1.230 1.273; H -2.740 -0.026 0.140; C 0.196 2.050 -0.667; H -0.552 2.279 -1.426; H 0.046 2.709 0.191; H 1.188 2.225 -1.080"}}, {"species": "acac", "name": "the neutral radical of the acetylacetonato ligand", "formula": "C5H7O2", "smiles": "CC(=O)C=C(C)[O]", "spin": "doublet", "⟨S²⟩_in_ωB97M-V": 0.77}], "run_times": ["search over shapes, conformers and spins, with the learned potential OrbMol-v2, 3 runs (13 to 27 atoms): 49 to 230 s each on 4 vCPUs (AMD EPYC).", "PBE0-D3(BJ) relaxations and vibrations, in the DFT code (27 atoms): 335 s on 16 vCPUs (AMD EPYC).", "single points in four functionals, with PBE0's charges and bond orders, in the DFT code (27 atoms): 188 s on 16 vCPUs (AMD EPYC).", "PBE0-D3(BJ) relaxations and vibrations, in the DFT code, 2 runs (13 to 14 atoms): 62 to 248 s each on 4 vCPUs (AMD EPYC).", "single points in four functionals, with PBE0's charges and bond orders, in the DFT code, 2 runs (13 to 14 atoms): 60 to 102 s each on 4 vCPUs (AMD EPYC).", "PBE0 single points without and with spin–orbit coupling, in the DFT code (27 atoms): 33 s on 8 vCPUs (AMD EPYC).", "CCSD(T) in a triple-zeta basis, and MP2 in a quadruple-zeta one, in the DFT code (27 atoms): 41 s on one H200.", "PBE0 single points without and with spin–orbit coupling, in the DFT code, 2 runs (13 to 14 atoms): 35 to 97 s each on 4 vCPUs (AMD EPYC).", "CCSD(T) in a triple-zeta basis, and MP2 in a quadruple-zeta one, in the DFT code, 2 runs (13 to 14 atoms): 183 to 330 s each on 16 vCPUs (AMD EPYC).", "PBE0-D3(BJ) single points of the two unrelaxed fragments, in the DFT code (14 atoms): 20 s on 8 vCPUs (AMD EPYC)."]}